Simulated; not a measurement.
{"formula": "La3BeTiS7", "space_group": "P6_3", "property": "altermagnetism and spin splitting", "method": {"name": "r²SCAN", "program": "dft", "known_error": "Its classing of a given order agreed with a second analysis for all 137 antiferromagnets in our tests, so it is as sure as the calculated order and structure."}, "notes": ["These values belong to the calculated collinear order, which may well not be the real one, and another order would have others.", "The remaining notes are on the crystal's structure and ground state.", "r²SCAN can choose the wrong magnetic order, or give one to a crystal that really has none."], "caution": "The crystal's structure or ground state is in some doubt; see the notes after the results.", "structure": {"cell": {"a": 10.312, "c": 5.852}, "sites": [["La", "6c", 0.1368, 0.3916, 0], ["Be", "2b", "1/3", "2/3", 0.4119], ["Ti", "2a", 0, 0, 0.2741], ["S", "2b", "1/3", "2/3", 0.7673], ["S", "6c", 0.0771, 0.2232, 0.527], ["S", "6c", 0.115, 0.597, 0.2834]], "relaxed_in": "r²SCAN", "starting_structure": "a calculated one from the Materials Project"}, "values": {"is_altermagnet": false, "largest_spin_moment_within_a_sphere_μB": 0.44, "best_other_order_less_best_altermagnet_meV_per_magnetic_atom": -4.5}, "ground_state": {"method": "r²SCAN", "program": "dft", "energy_above_hull_meV_per_atom": 33, "magnetic_order": "antiferromagnetic", "kind_of_order_is_decided_in_this_method": false}, "notes_on_the_results": {"notes": ["In the calculated order, spins are opposed in all of the Ti–Ti pairs at 2.93 Å. The real crystal's pattern can be another.", "It isn't an altermagnet, since a translation takes one spin's atoms to the other's, which makes the two spins' bands the same at every k-point. Of the orders that were searched, the best altermagnet lies 4.5 meV per Ti higher. That compares the best order of each sort on the structure and k-points of the search's rougher runs, and so leaves out what each gains by relaxing. The two oppose about the same shares of the near pairs of spins, so a list of orders by those shares may show them as one.", "The remaining notes are on the crystal's structure and ground state.", "The magnetic order is undecided, since the states that were compared may fill their orbitals differently.", "In its magnetic order, a distortion shifts atoms by up to 0.01 Å, which is averaged out in the structure that is given.", "Calculated moments can open a gap as narrow as this crystal's in one that is really a metal, as r²SCAN's do in TaSe₂, though a real gap may also be wider."]}}